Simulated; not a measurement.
{"formula": "CaSn2Se3", "space_group": "Immm", "property": "infrared spectrum", "method": {"name": "r²SCAN+rVV10, from the harmonic vibrations at Γ and the Born charges, with the response to a field in r²SCAN", "program": "dft", "known_error": "In our tests of r²SCAN on 200 measured infrared and Raman lines of 41 crystals, half of the frequencies were within 1.6% and nine in ten within 7%, soft ones worst, but no intensity was compared with a measurement."}, "notes": ["By symmetry, the optical modes are 2Ag + 2B2g + 2B3g, seen in Raman spectra alone; and 3B1u + 3B2u + 3B3u, seen in infrared spectra alone.", "Only a few kinds of bond are examined in naming a mode's motion, so it may also stretch others.", "The lines are at their harmonic, transverse frequencies. Stability away from Γ wasn't calculated. Intensities are areas, averaged over directions and for a mole of the formula as it's written. A relative one has the largest as 100, and is null where symmetry forbids the line. Brackets give the direction of the field that is absorbed. Only the main shares of the kinetic energy are given.", "The values leave out spin–orbit coupling."], "caution": "Some of these results are doubtful; see the notes after them.", "values": {"infrared_active_lines": 9, "strongest_line_cm-1": 1, "its_intensity_km_per_mol": 1458, "total_intensity_km_per_mol": 3780, "highest_polar_longitudinal_frequency_cm-1": 219, "lines": [{"frequency_cm-1": 1, "symmetry": "B2u (∥ b)", "relative_intensity": 100, "raman_active": false, "kinetic_energy": "Se 55%, Sn 44%"}, {"frequency_cm-1": 22, "symmetry": "B3g", "relative_intensity": null, "raman_active": true, "kinetic_energy": "Se 66%, Sn 34%"}, {"frequency_cm-1": 42, "symmetry": "B3u (∥ a)", "relative_intensity": 52, "raman_active": false, "kinetic_energy": "Sn 54%, Se 40%"}, {"frequency_cm-1": 59, "symmetry": "B2g", "relative_intensity": null, "raman_active": true, "kinetic_energy": "Sn 100%"}, {"frequency_cm-1": 69, "symmetry": "B3g", "relative_intensity": null, "raman_active": true, "kinetic_energy": "Sn 66%, Se 34%"}, {"frequency_cm-1": 87, "symmetry": "B1u (∥ c)", "relative_intensity": 53, "raman_active": false, "kinetic_energy": "Sn 50%, Se 50%"}, {"frequency_cm-1": 88, "symmetry": "B2u (∥ b)", "relative_intensity": 0, "raman_active": false, "kinetic_energy": "Se 68%, Ca 22%"}, {"frequency_cm-1": 109, "symmetry": "Ag", "relative_intensity": null, "raman_active": true, "kinetic_energy": "Sn 96%"}, {"frequency_cm-1": 111, "symmetry": "B3u (∥ a)", "relative_intensity": 7, "raman_active": false, "kinetic_energy": "Se 92%"}, {"frequency_cm-1": 114, "symmetry": "B2g", "relative_intensity": null, "raman_active": true, "kinetic_energy": "Se 100%"}, {"frequency_cm-1": 127, "symmetry": "B1u (∥ c)", "relative_intensity": 1, "raman_active": false, "kinetic_energy": "Se 93%"}, {"frequency_cm-1": 136, "symmetry": "Ag", "relative_intensity": null, "raman_active": true, "kinetic_energy": "Se 96%"}, {"frequency_cm-1": 175, "symmetry": "B3u (∥ a)", "relative_intensity": 20, "raman_active": false, "kinetic_energy": "Ca 78%, Se 22%", "motion": "stretches Ca–Se"}, {"frequency_cm-1": 184, "symmetry": "B2u (∥ b)", "relative_intensity": 10, "raman_active": false, "kinetic_energy": "Ca 69%, Se 31%", "motion": "stretches Ca–Se"}, {"frequency_cm-1": 192, "symmetry": "B1u (∥ c)", "relative_intensity": 15, "raman_active": false, "kinetic_energy": "Ca 86%", "motion": "stretches Ca–Se"}]}, "structure": {"cell": {"a": 4.226, "b": 5.968, "c": 12.741}, "sites": [["Ca", "2a", 0, 0, 0], ["Sn", "4i", 0, 0, 0.3342], ["Se", "2d", 0.5, 0, 0.5], ["Se", "4j", 0.5, 0, 0.1629]], "relaxed_in": "r²SCAN+rVV10", "starting_structure": "a calculated one from the Alexandria database"}, "ground_state": {"method": "r²SCAN+rVV10", "program": "dft", "energy_above_hull_meV_per_atom": 54, "magnetic_order": "none"}, "notes_on_the_results": {"notes": ["The Born charges, as means over directions and each element's atoms, are 2.28 for Ca, 5.08 for Sn and −4.14 for Se. A line's dipole needn't follow from the mean Born charges, since their principal values run from 1.63 to 2.95 for Ca, from 4.16 to 6.09 for Sn and from −6.04 to −1.74 for Se.", "The polar mode at 1 cm⁻¹ is so soft that a small error in the forces would move it far.", "The lowest vibration at Γ, at 1 cm⁻¹, is too near zero to tell whether the crystal would distort.", "The remaining notes are on the crystal's structure and ground state.", "At its size, the gap in r²SCAN+rVV10 is typically 20 to 40% too narrow, by our tests, and can be under half the real one."]}, "run_times": {"this_property": ["r²SCAN+rVV10 finite-difference Γ-point phonons with their ground state, 2 runs (6 atoms): 82 s (960 k-points) and 92 s (243 k-points) on 16 vCPUs.", "r²SCAN DFPT permittivity and Born charges with their ground state (6 atoms, 243 k-points, 576-point k-mesh for the density and further k-points of its own for the field's response): 26 s on 16 vCPUs (AMD EPYC).", "Together these used 53 vCPU-minutes."]}}